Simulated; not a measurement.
{"formula": "CoC2N4H2", "space_group": "Pnnm", "property": "magnetic ground state among collinear orders", "method": {"name": "r²SCAN", "program": "dft", "known_error": "On insulators without a U in our tests, it told rightly whether a magnet has a net moment or is an antiferromagnet in 124 of 135, missed measured ordered moments by 0.4 μB on average, and gave an order to 9 of 22 that really have none. Its competing phases and elements may have used any of our builds. Put on one zero, their energies agreed within 0.13 meV per atom in nine of ten, but about one magnetic run in fifty ended in another state."}, "notes": ["The moments are spins alone, and a site's is that within a sphere whose radius is about 0.4 of its atom's shortest bond.", "A label such as N1 counts that element's sites, in the structure's order."], "caution": "Some of these results are doubtful; see the notes after them.", "values": {"magnetic_order": "ferromagnetic", "kind_of_order_is_decided_in_this_method": true, "net_moment_μB_per_formula_unit": 3.0, "magnetisation_T": 0.38, "site_moments_μB": {"Co": 2.53, "N1": 0.04, "N2": 0.03}, "list_of_orders": [{"order": "parallel spins", "energy_meV_per_magnetic_atom": 0}, {"order": "spins opposed in half of the Co–Co pairs at 3.26 Å, 1/4 at 5.67 Å and none at 6.58 Å", "energy_meV_per_magnetic_atom": 3.0}, {"order": "spins opposed in none of the Co–Co pairs at 3.26 Å, half at 5.67 Å and none at 6.58 Å", "energy_meV_per_magnetic_atom": 3.1}, {"order": "spins opposed in none of the Co–Co pairs at 3.26 Å, half at 5.67 Å and all at 6.58 Å", "energy_meV_per_magnetic_atom": 3.3}, {"order": "spins opposed in all of the Co–Co pairs at 3.26 Å, half at 5.67 Å and all at 6.58 Å", "energy_meV_per_magnetic_atom": 8.2}]}, "structure": {"cell": {"a": 6.581, "b": 8.629, "c": 3.261}, "sites": [["Co", "2a", 0, 0, 0], ["C", "4g", 0.1692, 0.3457, 0], ["N", "4g", 0.0766, 0.2299, 0], ["N", "4g", 0.2823, 0.469, 0], ["H", "4g", 0.1994, 0.5688, 0]], "relaxed_in": "r²SCAN", "starting_structure": "a calculated one from the Materials Project"}, "ground_state": {"method": "r²SCAN", "program": "dft", "energy_above_hull_meV_per_atom": 173}, "notes_on_the_results": {"notes": ["By their coarse meshes of k-points, the list's energies can be several meV off.", "This is the lowest state found from eight collinear starts. The list's distances and energies, per Co, are from rougher runs with fewer k-points, on the structure relaxed from parallel spins. With the full k-points, and relaxed only where that promised a gain, the best other state of short period (spins opposed in none of the pairs at 3.26 Å, half at 5.67 Å and all at 6.58 Å) lies 3.4 meV per Co higher. An order that turns over less often, as with two layers up and two down, or unevenly, as with one spin in four, lies closer to parallel spins, at +3.0 meV per Co with the full k-points, but isn't counted as the best other state. At least one more order whose period is longer than the shortest in its direction lies closer too, and isn't counted either. The list leaves out further states, from +6.0 up.", "Without a U, the gap in r²SCAN of a compound with moments on an open d shell can be several times too narrow."]}}